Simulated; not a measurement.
{"formula": "Ag", "space_group": "P6_3/mmc", "property": "phonon-limited electrical resistivity", "method": {"name": "Harmonic phonons and their coupling to the electrons by linear response in r²SCAN, without spin–orbit coupling, and then the Boltzmann equation, whose result our own script scales to the converged plasma energy", "program": "dft", "known_error": "In our tests it gave 0.8 to 1.4 times the measured resistivities of 15 elements, and over twice that of Cd."}, "notes": ["The mesh of phonons stands for a supercell 12 Å wide. The electrons' smearing of 0.4 eV, with which the phonons were calculated, can hide a weak charge-density wave. For the sums over the Fermi surface, the phonons and their coupling were interpolated onto a much denser mesh.", "The resistivity that is given without an axis is the inverse of the conductivity's mean over directions, the mean free path is a mean too, and the plasma energy a root mean square.", "In our tests on 20 superconductors, λ in r²SCAN was typically 1.5 times the value inferred from experiment."], "caution": "Some of these results are doubtful; see the notes after them.", "structure": {"cell": {"a": 2.898, "c": 4.764}, "sites": [["Ag", "2c", "1/3", "2/3", 0.25]], "relaxed_in": "r²SCAN", "starting_structure": "a measured one from the Crystallography Open Database"}, "values": {"resistivity_300K_microohm_cm": 2.0, "resistivity_by_axis_300K_microohm_cm": {"a": 2.0, "c": 1.9}, "resistivity_rise_300K_percent_per_K": 0.35, "resistivity_77K_microohm_cm": 0.38, "resistivity_of_8nm_wire_along_best_of_three_axes_300K_microohm_cm": 9.5, "current_weighted_mean_free_path_300K_nm": 45, "drude_lifetime_300K_fs": 29, "electronic_thermal_conductivity_by_wiedemann_franz_300K_W_per_m_K": 380, "plasma_energy_eV": 9.3, "plasma_energy_by_axis_eV": {"a": 9.3, "c": 9.2}, "root_mean_square_fermi_speed_1e6_m_per_s": 1.46, "states_of_both_spins_at_fermi_level_per_eV_per_atom": 0.26, "electron_phonon_coupling_lambda": 0.15, "transport_electron_phonon_coupling": 0.14, "phonon_energy_below_which_half_of_the_transport_coupling_lies_meV": 12, "phonon_energy_below_which_half_of_the_resistivity_at_77K_lies_meV": 11}, "measured": ["Measured on Ag (Fm-3m): electron–phonon coupling constant 0.1 (point-contact (transport-like) lambda, free-electron model, point-contact spectroscopy).", "Measured on Ag (Fm-3m): electron–phonon coupling constant 0.11 (tunnelling).", "Measured on Ag (Fm-3m): plasma energy 9.01 eV (Drude fit by eye to infrared optical constants).", "Measured on Ag (Fm-3m): plasma energy 9.1 eV (300 K, infrared Drude fit).", "Measured on Ag (Fm-3m): plasma energy 9.01 eV.", "Measured on Ag (Fm-3m): plasma energy 9 eV (approximate, Drude plasma energy).", "Measured on Ag (Fm-3m): plasma energy 9.17 eV (Drude fit to measured dielectric function).", "Measured on Ag (Fm-3m): plasma energy 9.12 eV (Drude model).", "Measured on Ag (Fm-3m): plasma energy 8.81 eV.", "Measured on Ag (Fm-3m): plasma energy 9.2 eV (Drude fit with constant interband permittivity).", "Measured on Ag (Fm-3m): resistivity 1.6 μΩ cm (300 K).", "Measured on Ag (Fm-3m): resistivity 1.62 μΩ cm (bulk).", "Measured on Ag (Fm-3m): resistivity 1.6 μΩ cm (bulk).", "Measured on Ag (Fm-3m): resistivity 1.59 μΩ cm (bulk).", "Measured on Ag (Fm-3m): resistivity 1.61 μΩ cm (298 K, high purity).", "Measured on Ag (Fm-3m): resistivity 1.59 μΩ cm (DC)."], "ground_state": {"method": "r²SCAN", "program": "dft", "energy_above_hull_meV_per_atom": 4, "magnetic_order": "none"}, "notes_on_the_results": {"notes": ["In μΩ cm, the resistivity is 1207 times the transport coupling, λ_tr, over the square of the plasma energy in eV, times 0.98 for how fully 300 K excites the phonons, and times 0.99 for the rest: the current favours the states that scatter least, and the bands change within kT of the Fermi level. The rise with temperature and the value at 77 K are by Ziman's formula, which at 77 K lay 10 to 80% above the full Boltzmann equation in our tests.", "The wire is a square one along a, the best of three directions at right angles, whose walls scatter every electron diffusely. Wires in other directions may differ: in our two tests on cubic metals, they gave up to 7% more in NiAl, and about twice as much in ReO₃.", "The mean free path isn't scaled to the converged plasma energy, and its convergence with the mesh for the Fermi surface wasn't checked. With an eighth of the points on the mesh for the Fermi surface, the resistivity comes out within 1%, and the wire's differs by 1%. The full mesh's density of states is within 3% of the converged one. The phonons' own mesh wasn't refined. At q = (0, 0, 0.5) and q = (0.5, 0, 0.5) in the reciprocal axes of the cell that is given, where a distortion would double the primitive cell, the phonons are merely interpolated, so an instability there could be missed.", "The remaining notes are on the crystal's structure and ground state.", "r²SCAN puts another form of this element lower, and its energy above the hull is measured from that."]}, "run_times": {"this_property": ["r²SCAN single point (2 atoms, 320 k-points): 5 s on 4 vCPUs (AMD EPYC).", "r²SCAN relaxation, 2 runs (2 atoms): 9 s (3,179 k-points, 6 steps) and 18 s (7,406 k-points, 5 steps) on 4 vCPUs (AMD EPYC).", "r²SCAN DFPT electron–phonon coupling with its ground state, Boltzmann resistivity and Eliashberg equations (2 atoms, 1,296 k-points, 48-point q-mesh, 48,000-point fine k- and q-mesh): 10 min on 16 vCPUs (AMD EPYC).", "Together these used 2.8 vCPU-hours."]}}